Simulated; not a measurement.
{"formula": "Ba2ScPaS6", "space_group": "P2_1/c", "property": "refractive index and optical absorption", "method": {"name": "r²SCAN+rVV10 by independent particles, moved to HSE06's gap, without excitons, local fields, phonons or spin–orbit coupling", "program": "dft", "known_error": "In our tests on 54 crystals with direct gaps over 1.2 eV, it missed the refractive index measured below the gap by 3% on average, while Abbe numbers were about a quarter too high, and absorption near the edge was often only half the measured."}, "notes": ["If p, d or f levels of Pa form a band edge, spin–orbit coupling mixes them, which can brighten a weak or forbidden transition, though not one that parity forbids. r²SCAN+rVV10 misplaces the f levels of Pa, so the transitions from or to them are unreliable.", "The onsets share the error of HSE06's gap. In our three tests on gaps that end in an empty f level, HSE06 without spin–orbit coupling lay 0 to 1.1 eV above the measured optical gap.", "Coordinates of k are in the reciprocal axes of the conventional cell.", "The remaining notes are on the crystal's structure and ground state.", "Few compounds of Pa have been made, so a missing competing phase is likelier than usual.", "The gap in r²SCAN+rVV10 is typically 20 to 30% too narrow, by our tests.", "With spin–orbit coupling a gap in r²SCAN+rVV10 is usually too narrow, so it needn't be nearer the real one than the gap without."], "caution": "Some of these results are doubtful; see the notes after them.", "structure": {"cell": {"a": 7.108, "b": 7.229, "c": 12.364, "beta": 124.91}, "sites": [["Ba", "4e", 0.2375, 0.0499, 0.7491], ["Sc", "2a", 0, 0, 0], ["Pa", "2d", 0.5, 0, 0.5], ["S", "4e", 0.1688, 0.2113, 0.4633], ["S", "4e", 0.2521, 0.7061, 0.4633], ["S", "4e", 0.3173, 0.0095, 0.2469]], "relaxed_in": "r²SCAN+rVV10", "starting_structure": "a calculated one from the Alexandria database"}, "values": {"refractive_index_at_long_wavelengths": 2.47, "electronic_permittivity": 6.1, "refractive_index_at_589_nm": 2.66, "refractive_index_at_589_nm_by_polarisation": {"at 15° from c": 2.66, "along b": 2.66, "at 50° from a": 2.67}, "birefringence_at_long_wavelengths": 0.008, "birefringence_at_589_nm": 0.011, "abbe_number": 8.8, "onset_of_direct_absorption_at_1_per_μm_eV": 3.12, "onset_above_band_gap_eV": 0.25, "onset_of_direct_absorption_at_10_per_μm_eV": 3.21, "direct_absorption_at_589_nm_per_μm": 0, "efficiency_of_an_ideal_solar_cell_0.5_μm_thick_by_direct_absorption_percent": 3.2}, "ground_state": {"method": "r²SCAN+rVV10", "program": "dft", "energy_above_hull_meV_per_atom": 0, "magnetic_order": "none"}, "notes_on_the_results": {"notes": ["Every transition is moved up by 0.90 eV, which makes the least direct gap 3.04 eV, as in HSE06. The band gap in HSE06 is 2.87 eV, and without phonons nothing is absorbed between the two.", "The transition across r²SCAN+rVV10's least direct gap, at the zone-boundary point k = (0.5, 0.5, −0.5), is forbidden or nearly so: its Kane energy 2|p|²/m is under 0.01 eV. The first transition at that point whose mean Kane energy is 1 eV or more lies 0.81 eV higher.", "The polarisations' onsets lie close together: their spread, from where one reaches 1 per μm to where all do, is 0.03 eV.", "Up to 10 eV, the mean ε₂, smoothed by 0.1 eV, has peaks of 6.7 at 3.8 eV and 6.7 at 6.4 eV.", "Sunlight (AM1.5G) offers 2.6 mA/cm² above the band gap of 2.87 eV, of which a film 500 nm thick on a mirror, with no reflection at its front, absorbs 1.4 by direct transitions. With only the radiative loss of a perfect absorber with that gap, a film's efficiency would be 3.2%.", "Spin–orbit coupling, which is left out, narrows the least direct gap by 0.10 eV, and may move the onsets by as much."]}, "run_times": {"this_property": ["HSE06 single point with band energies (20 atoms, 24 k-points, bands at 5 k-points): 4.8 min on 32 vCPUs (Intel Xeon).", "r²SCAN+rVV10 single point with independent-particle optics (20 atoms, 36 k-points, 18-point k-mesh for the optics, 228 bands, k·p interpolation between the k-points): 45 s on 16 vCPUs (Intel Xeon).", "r²SCAN+rVV10 single point with independent-particle optics (20 atoms, 36 k-points, 1 k-point for the optics, 90 empty bands): 41 s on 16 vCPUs (Intel Xeon).", "Together these used 3.0 vCPU-hours."]}}